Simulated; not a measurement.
{"formula": "Ba8Pd2As", "space_group": "P-1", "property": "orbital make-up of the electronic states", "method": {"name": "r²SCAN+rVV10, with Löwdin's projections of the states", "program": "our DFT code", "known_error": "In our tests on 61 crystals, our DFT code and VASP agreed within 0.05 eV on a centre and 1 point on a share nine times in ten, but another choice of orbitals often changes a share by 10 to 60% of itself, and typically moves a centre by 0.1 eV, or by 0.3 for an early metal's d and 0.7 for a metal's p."}, "notes": ["Our DFT code projects the states on free atoms' orbitals, made orthogonal by Löwdin's method, and our own script averages over energy, so counts and shares are approximate.", "A shell's centre is the mean energy of the middle 80% of its filled states, over all its element's atoms, and its marks are the means around their 10% and 90% points. Its count includes its share of the bonds, so a formally empty shell has one too.", "Energies are from the Fermi level, and states are counted down to −12 eV, or −17 for Ba 5p, As 4s and As 4p. A shell may have gaps between its marks, so its centre is a mean and needn't be a level. Weight in a distant band can pull a mark far out, and the centre too.", "Densities of states are of both spins, and are converged to about 5%, except beside narrow peaks and in dips. Those at the Fermi level are averaged over about 0.1 eV, so beside a steep edge they take in its tail.", "The rest of the states lies in shells that aren't named, such as most elements' outer s, or in no orbital, as between the atoms. Most metals' empty p shells aren't projected on, so their neighbours' counts and shares take in part of that weight.", "The empty d shell of Ba is projected on for the shares, and not for the counts.", "The d shell of Ba is wide enough to take in part of the neighbours' states, so its weight at the Fermi level can be too high.", "These states are calculated without spin–orbit coupling, which would split Ba 5p.", "The remaining notes are on the crystal's structure and ground state.", "r²SCAN+rVV10 can give a metal moments that are too large, or that the real one lacks, and can choose the wrong order."], "caution": "The crystal's structure or ground state is in some doubt; see the notes after the results.", "values": {"filled_shells": {"Ba 5p": {"electrons_per_atom": 6.0, "centre_eV": -14.43, "lower_mark_eV": -14.8, "upper_mark_eV": -14.1}, "Pd 4d": {"electrons_per_atom": 9.7, "centre_eV": -2.74, "lower_mark_eV": -3.0, "upper_mark_eV": -2.5}, "As 4s": {"electrons_per_atom": 1.9, "centre_eV": -10.09, "lower_mark_eV": -11.1, "upper_mark_eV": -9.3}, "As 4p": {"electrons_per_atom": 5.0, "centre_eV": -2.23, "lower_mark_eV": -3.1, "upper_mark_eV": -1.4}}, "states_at_the_fermi_level_per_eV_per_atom": 0.56, "mean_states_per_eV_per_atom_in_ranges_from_the_fermi_level": {"−1.5 to 0 eV": 0.55, "−0.3 to 0 eV": 0.71, "0 to 0.3 eV": 0.57, "0 to 1.5 eV": 1.15}, "shares_at_the_fermi_level_percent": {"Ba 5d": 75, "As 4p": 4, "Pd 4d": 2, "the rest": 19}, "states_at_the_fermi_level_per_eV_per_atom_of_its_element": {"Ba 5d": 0.57, "Pd 4d": 0.06, "As 4s": 0.015, "As 4p": 0.25}}, "structure": {"cell": {"a": 7.905, "b": 8.128, "c": 8.89, "alpha": 96.23, "beta": 116.06, "gamma": 104.73}, "sites": [["Ba", "2i", 0.0272, 0.7611, 0.6866], ["Ba", "2i", 0.2066, 0.2476, 0.8063], ["Ba", "2i", 0.2807, 0.7596, 0.1926], ["Ba", "2i", 0.4621, 0.2432, 0.316], ["Pd", "2i", 0.2595, 0.001, 0.5184], ["As", "1a", 0, 0, 0]], "relaxed_in": "r²SCAN+rVV10", "starting_structure": "a calculated one from the Alexandria database"}, "ground_state": {"method": "r²SCAN+rVV10", "program": "our DFT code", "energy_above_hull_meV_per_atom": 56, "magnetic_order": "ferromagnetic"}, "notes_on_the_results": {"notes": ["Within 1.5 eV of the Fermi level the density of states, per eV and atom and averaged over about 0.1 eV, is highest (1.58) at +1.35 eV. Within 1.5 eV of the Fermi level it is lowest (0.082) at −1.35 eV.", "The remaining notes are on the crystal's structure and ground state.", "A distortion to a lower symmetry shifts atoms by up to 0.02 Å, which is averaged out in the structure that is given."]}, "run_times": {"this_property": ["Our DFT code, r²SCAN+rVV10 single point with density of states, 5 runs (11 atoms, 810-point k-mesh for the density of states, spin-polarised): from 9.4 min (150 k-points) to 57 min (392 k-points) on 32 vCPUs, summing to 2.5 h.", "Our DFT code, r²SCAN+rVV10 single point with density of states, 2 runs (11 atoms, 392 k-points, 810-point k-mesh for the density of states, spin-polarised): 38 to 42 min each on 16 vCPUs (AMD EPYC).", "Our DFT code, r²SCAN+rVV10 single point with density of states, with its SCF unconverged, 2 runs (11 atoms, 392 k-points, 810-point k-mesh for the density of states, spin-polarised): 20 to 37 min each on 16 vCPUs.", "Together these used 115 vCPU-hours.", "Of these, the runs added for the analysis of the shells (methods run: r²SCAN+rVV10) used 75 vCPU-hours.", "Of these, the runs added for the analysis of the Fermi level (methods run: r²SCAN+rVV10) used 40 vCPU-hours.", "A calculation may also rest on runs that weren't added for it."]}}